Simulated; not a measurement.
{"material": "amorphous Ge₂₅Te₇₅", "family": "selector and phase-change alloys", "design": {"base": "Te", "second": "Ge", "second_percent": 25, "third": null, "third_percent": 0, "fourth": null, "fourth_percent": 0}, "nominal_atomic_percent": {"Ge": 25.0, "Te": 75.0}, "method": "One cell of this glass, which learned potentials quenched from the melt and DFT then relaxed. One cell's values scatter about the glass's. The melts were cooled under a load, which was chosen to bring six trial glasses near their measured densities. So fast a quench leaves more disorder than a real glass has, and the composition may really crystallise or unmix. VASP then calculated the cells in r²SCAN+rVV10 at one k-point, without spin. A cell counts as relaxed if no force is over 0.15 eV/Å. A learned potential proposes how the ions follow a strain or a field, and directions in which it slides are pinned. That can leave one cell's modulus a fifth too high. The moduli are Voigt's averages, an upper bound. Neighbours are counted within 0.4 Å of the sum of their covalent radii but not across four-membered rings, and their means are over the atoms. The mean bond length averages each kind of bond's median. The formation energy is from the elements' crystals and molecules, whose runs had their own cutoff and k-meshes, with no correction. The electrons' responses are plain r²SCAN's. The spectrum is of independent electrons on a finer mesh, with the empty bands raised by HSE06's shift. Tauc's line is fitted where α is 100,000 to 400,000 per cm. The index is at 1550 nm, from that spectrum alone. The index leaves out the defects' absorption, below the Tauc gap or under 0.25 eV in r²SCAN. A nearly gapless cell's index can be a fifth from the others'.", "check_against_measurements": {"summary": "Against measurements on chalcogenide films and glasses, this method's mean error, and its root-mean-square error in a change, were: density 3% low and 4% (32 cases, and 1 with no value); Young's modulus 14% low and 20% (32 cases); index 7% high and 11% (18 cases); dielectric constant κ 4% high and 24% (8 cases, and 2 with no value); Tauc gap 22% low and 29% (27 cases). Over amorphous materials of all sorts, they were 1% high and 2% for 50 bond lengths, and 1% high and 13% for 53 coordination numbers. Between like materials the Tauc gap did no better than predicting no change. There were too few cases to judge dielectric constant κ. No formation energy or thermal conductivity was compared.", "properties": {"density": {"bar": "met", "least_change_taken_as_resolved": "10%"}, "Young's modulus": {"bar": "missed, with an error in a change of 20%, against a bar of 13% and 44% for predicting no change", "least_change_taken_as_resolved": "22%"}, "refractive index": {"bar": "missed, with an error in a change of 11%, against a bar of 3.5% and 22% for predicting no change", "least_change_taken_as_resolved": "13%"}, "mean bond length": {"bar": "missed, with an error in a change of 2.7% among films, against a bar of 2% and 22% for predicting no change", "least_change_taken_as_resolved": "4%"}, "mean coordination number": {"bar": "missed, with an error in a change of 13% (15% among films), against a bar of 10% and 69% for predicting no change", "least_change_taken_as_resolved": "17%"}}, "failed": {"Tauc gap, between like materials": "an error in a change of 29%, against a bar of 9% and 24% for predicting no change"}}, "atoms_in_the_cell": {"Ge": 25, "Te": 75}, "density_g_per_cm3": 5.392, "youngs_modulus_gpa": 19.343, "mean_coordination": 2.56, "mean_bond_length_angstrom": 2.707, "formation_energy_ev_per_atom": 0.072, "bulk_modulus_gpa": 16.388, "shear_modulus_gpa": 7.421, "failures": [], "structure_from_the_learned_potential": {"cubic_cell_side_angstrom": 15.082, "positions_angstrom": {"Ge": [[13.37, 7.485, 1.892], [13.985, 10.979, 8.887], [11.915, 4.262, 7.716], [7.161, 8.617, 8.388], [7.854, 4.785, 9.869], [2.185, 11.132, 2.952], [3.882, 3.927, 4.98], [5.084, 2.153, 8.065], [2.061, 6.335, 12.115], [7.005, 5.13, 0.759], [13.975, 4.543, 10.655], [4.943, 13.712, 1.507], [4.45, 11.405, 9.096], [7.883, 3.384, 6.287], [1.921, 13.678, 9.02], [12.64, 14.632, 13.756], [15.038, 6.843, 7.921], [9.368, 10.225, 1.227], [5.94, 6.611, 3.856], [12.572, 0.939, 10.058], [7.982, 9.9, 4.912], [10.686, 4.778, 0.728], [8.014, 10.897, 8.697], [1.35, 11.42, 6.242], [2.276, 1.671, 0.765]], "Te": [[12.816, 1.086, 2.508], [10.218, 10.312, 3.672], [7.239, 8.842, 0.826], [8.587, 12.564, 0.188], [3.719, 13.108, 7.199], [12.758, 2.377, 13.897], [6.914, 13.118, 3.16], [11.186, 14.966, 6.065], [10.344, 11.0, 9.705], [10.147, 2.331, 0.175], [11.727, 4.485, 5.161], [1.11, 13.16, 13.71], [3.056, 0.204, 13.588], [3.68, 11.537, 0.874], [5.82, 4.718, 8.23], [5.62, 14.217, 14.103], [8.422, 7.299, 10.26], [13.775, 6.893, 12.851], [3.794, 6.462, 5.59], [14.377, 14.484, 11.69], [13.02, 7.776, 4.685], [0.677, 7.002, 5.111], [12.748, 12.102, 0.18], [11.417, 9.568, 14.925], [6.554, 12.116, 10.409], [4.556, 8.901, 8.293], [12.213, 8.701, 11.32], [0.28, 9.884, 1.647], [12.494, 6.543, 8.861], [0.819, 9.214, 8.725], [10.09, 2.172, 4.773], [9.68, 12.085, 12.641], [7.51, 1.148, 10.838], [12.025, 10.753, 7.15], [13.029, 4.814, 1.78], [1.288, 8.631, 12.959], [4.636, 1.071, 10.379], [3.756, 0.558, 2.685], [4.779, 6.317, 1.397], [1.748, 1.086, 9.612], [6.275, 3.735, 3.996], [4.042, 3.273, 14.383], [14.636, 14.645, 0.759], [11.316, 2.89, 11.443], [4.661, 6.663, 12.108], [14.66, 13.322, 7.934], [2.789, 2.391, 6.826], [4.129, 9.3, 12.685], [3.264, 9.901, 4.915], [1.115, 7.266, 2.12], [0.065, 3.818, 4.64], [1.458, 5.369, 9.698], [0.956, 13.092, 4.063], [13.908, 10.535, 4.806], [13.888, 2.62, 8.376], [10.587, 6.29, 13.669], [9.722, 3.213, 8.75], [13.422, 11.208, 11.448], [6.588, 2.59, 0.174], [1.012, 4.803, 14.004], [8.933, 5.514, 2.513], [7.538, 12.008, 6.401], [14.553, 1.097, 4.634], [2.252, 3.991, 2.895], [2.55, 11.872, 10.821], [10.66, 13.942, 1.619], [10.147, 14.755, 12.33], [8.328, 0.392, 2.697], [8.26, 7.682, 6.237], [6.903, 0.927, 6.73], [10.581, 14.806, 8.697], [7.437, 3.59, 12.168], [7.755, 6.436, 13.649], [0.397, 2.541, 12.465], [5.977, 9.792, 3.183]]}}, "structure_relaxed_by_dft": {"cubic_cell_side_angstrom": 15.192, "positions_angstrom": {"Ge": [[13.413, 7.435, 1.947], [14.077, 11.166, 8.987], [11.952, 4.437, 7.811], [7.3, 8.694, 8.416], [7.944, 4.802, 9.98], [1.981, 11.253, 2.938], [3.9, 3.964, 5.018], [5.191, 2.111, 8.12], [2.072, 6.591, 12.017], [7.085, 5.048, 0.756], [14.068, 4.425, 10.705], [4.902, 13.893, 1.564], [4.561, 11.482, 9.015], [7.97, 3.445, 6.382], [1.996, 13.762, 9.089], [12.835, 14.601, 13.866], [14.986, 7.091, 8.005], [9.228, 10.294, 1.143], [5.98, 6.649, 3.927], [12.637, 0.856, 10.175], [8.04, 9.919, 4.913], [10.811, 4.766, 0.742], [8.183, 10.965, 8.76], [1.397, 11.549, 6.353], [2.216, 1.813, 0.826]], "Te": [[12.987, 0.871, 2.452], [10.222, 10.227, 3.537], [7.086, 8.84, 0.877], [8.612, 12.752, 0.251], [3.75, 13.235, 7.177], [12.811, 2.239, 14.036], [6.83, 13.321, 3.262], [11.614, 0.029, 6.172], [10.45, 11.121, 9.95], [10.283, 2.294, 0.197], [11.82, 4.535, 5.225], [1.24, 13.191, 13.707], [3.167, 0.273, 13.737], [3.54, 11.768, 0.923], [5.918, 4.682, 8.284], [5.698, 14.328, 14.282], [8.453, 7.351, 10.341], [13.93, 7.233, 13.302], [3.831, 6.49, 5.657], [14.604, 14.433, 11.799], [13.07, 7.792, 4.783], [0.569, 7.029, 5.276], [12.767, 11.992, 0.125], [11.264, 9.61, 14.863], [6.631, 12.237, 10.365], [4.704, 8.996, 8.163], [12.352, 8.798, 11.574], [0.059, 9.96, 1.671], [12.494, 6.747, 8.968], [0.812, 9.364, 8.897], [10.257, 2.139, 4.888], [9.62, 12.187, 12.674], [7.675, 1.109, 10.926], [12.124, 10.924, 7.244], [13.149, 4.723, 1.829], [1.252, 8.77, 13.147], [4.741, 1.002, 10.437], [3.727, 0.668, 2.703], [4.87, 6.258, 1.42], [1.869, 1.082, 9.712], [6.326, 3.754, 4.099], [4.059, 3.32, 14.501], [14.798, 14.491, 0.722], [11.411, 2.867, 11.571], [4.648, 6.94, 11.828], [14.799, 13.495, 8.026], [2.849, 2.398, 6.918], [4.182, 9.544, 12.572], [3.035, 9.903, 4.838], [0.996, 7.365, 2.227], [0.068, 3.852, 4.597], [1.347, 5.521, 9.624], [0.706, 13.123, 4.19], [13.864, 10.593, 4.953], [13.896, 2.698, 8.5], [10.543, 6.2, 13.721], [9.845, 3.226, 8.867], [13.556, 11.396, 11.594], [6.619, 2.529, 0.179], [1.189, 4.921, 13.91], [9.017, 5.436, 2.507], [7.732, 12.039, 6.436], [14.985, 1.098, 4.365], [2.282, 4.115, 2.882], [2.701, 11.822, 10.818], [10.73, 13.947, 1.752], [10.282, 14.818, 12.447], [8.48, 0.349, 2.84], [8.414, 7.722, 6.289], [7.05, 0.946, 6.782], [10.655, 14.944, 8.692], [7.496, 3.578, 12.256], [7.768, 6.423, 13.762], [0.535, 2.769, 12.326], [5.936, 9.778, 3.282]]}}, "run_times": ["melt and quench on a learned NEP in LAMMPS, and an anneal on PET-MAD-S 1.6, 6 runs (100 atoms): 1,110 to 1,408 s each on 4 vCPUs (AMD EPYC).", "r²SCAN+rVV10 relaxation in VASP, 6 runs (100 atoms): 458 to 1,537 s each on 16 vCPUs (AMD EPYC, Intel Xeon).", "r²SCAN response to a field in VASP, 2 runs (100 atoms): 2,714 to 4,313 s each on 16 vCPUs (AMD EPYC).", "r²SCAN+rVV10 force constants in VASP, 2 runs (100 atoms): 524 to 584 s each on 16 vCPUs (AMD EPYC, Intel Xeon).", "r²SCAN+rVV10 elastic constants in VASP, 6 runs (100 atoms): 887 to 2,028 s each on 16 vCPUs (AMD EPYC, Intel Xeon).", "HSE06 levels in VASP, 4 runs (100 atoms): 184 to 294 s each on 16 vCPUs (AMD EPYC, Intel Xeon).", "r²SCAN optical spectrum in VASP, 4 runs (100 atoms): 434 to 567 s each on 16 vCPUs (AMD EPYC, Intel Xeon).", "r²SCAN response to a field in VASP, with no result, 2 runs: 126 to 132 s each on 16 vCPUs (AMD EPYC)."]}